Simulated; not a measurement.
{"formula": "Mg2HgS3", "space_group": "Fdd2", "property": "pair of antisites", "of": {"defect": "Hg and Mg on each other's sites", "charge": 0}, "method": {"name": "r²SCAN supercell, relaxed in a fixed cell", "program": "dft", "known_error": "It wasn't checked against measurement; in our tests larger cells changed it by up to 0.52 eV, and may change it by more where the two atoms aren't neighbours or leave their sites."}, "notes": ["Two nearby atoms of unlike elements, from among Hg and Mg, were exchanged in a supercell of 72 atoms that repeats every 11.5 Å, and all atoms were relaxed in the fixed cell.", "Only the neutral defect was calculated, though in a crystal with a gap a charged one may cost less.", "An element's sites are numbered in the order in which the structure lists them.", "The values leave out spin–orbit coupling.", "The remaining notes are on the crystal's structure and ground state.", "The gap in r²SCAN is typically 20 to 30% too narrow, by our tests."], "structure": {"cell": {"a": 8.116, "b": 24.353, "c": 11.504}, "sites": [["Mg", "8a", 0, 0, 0], ["Mg", "8a", 0, 0, 0.4986], ["Mg", "16b", 0.0015, 0.1657, 0.4978], ["Hg", "16b", 0.0004, 0.3312, 0.4989], ["S", "16b", 0, 0.2455, 0.3684], ["S", "16b", 0.0102, 0.0811, 0.875], ["S", "16b", 0.0092, 0.4173, 0.8775]], "relaxed_in": "r²SCAN", "starting_structure": "a calculated one from the Alexandria database"}, "values": {"energy_to_exchange_two_nearby_atoms_eV": 0.02}, "ground_state": {"method": "r²SCAN", "program": "dft", "energy_above_hull_meV_per_atom": 34, "magnetic_order": "none"}, "notes_on_the_results": {"notes": ["The cheapest pair is Hg–Mg2 (4.03 Å), whose exchange takes 0.02 eV.", "The mean distance to the atoms that were nearest to each site goes from 2.57 to 2.46 Å with Mg on Hg's site (4 S) and from 2.45 to 2.57 Å with Hg on Mg2's site (4 S).", "The crystal's gap in r²SCAN is 2.20 eV, and the swap leaves no level deep in it, and no free electrons or holes.", "A learned potential (PET-OMat) gave DFT its first guesses, and found no other low minimum by pushing the atoms around this pair, leaving aside any in which it goes back. Also relaxed: Hg–Mg3 (4.04 Å), at the same energy; Hg–Mg3 (4.03 Å), at the same energy; Hg–Mg3 (4.06 Å), 0.01 eV higher; Hg–Mg1 (4.03 Å), 0.01 eV higher; Hg–Mg3 (4.07 Å), 0.01 eV higher; Hg–Mg3 (4.09 Å), 0.01 eV higher; Hg–Mg1 (4.05 Å), 0.02 eV higher; Hg–Mg1 (4.11 Å), 0.02 eV higher."]}, "run_times": {"this_property": ["The learned potential PET-OMat, relaxations of a supercell with an antisite pair (72 atoms, 9 defect positions): 41 s on 16 vCPUs (AMD EPYC).", "r²SCAN relaxation in a fixed cell, 10 runs (72 atoms, 4 k-points, 4 steps): 20 to 24 s each on 16 vCPUs (AMD EPYC), summing to 3.6 min.", "r²SCAN single point, 28 runs: from 13 s (24 atoms, 81 k-points) to 85 s (72 atoms, 3×3×3 k-mesh) on 16 vCPUs (AMD EPYC), summing to 20 min.", "r²SCAN single point (24 atoms, 12 k-points): 12 s on 4 vCPUs (AMD EPYC).", "Together these used 6.5 vCPU-hours.", "Its runs, timed or not, include those on the perfect crystal."]}}